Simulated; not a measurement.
{"formula": "Ba2CrO5", "space_group": "C2/m", "property": "large polarons", "method": {"name": "r²SCAN, by Fröhlich's model and Feynman's solution of it, from the band masses, the Born charges and the vibrations at Γ", "program": "dft", "known_error": "In our tests on six simple semiconductors and halides, the electrons' coupling lay within 20% of the value that follows from measurements in five (listed by Devreese, arXiv:cond-mat/0004497) and was half of it in CuCl (whose measured phonon we took from memory), and holes, edges of d or f bands and compounds of Pb, Bi or Po weren't tested."}, "notes": ["Masses are in electron masses, at the polar phonons' energy from each band edge, and α is the Fröhlich coupling. The model leaves out short-range forces, which can trap a carrier whatever its α.", "Here k is in the reciprocal vectors of the cell that is given.", "The remaining notes are on the crystal's structure and ground state.", "The gap in r²SCAN is typically 20 to 30% too narrow, by our tests."], "caution": "Some of these results are doubtful; see the notes after them.", "values": {"electron_frohlich_coupling": null, "electron_polaron_binding_meV": null, "electron_polaron_mass_m_e": null, "hole_frohlich_coupling": 7.55, "hole_polaron_binding_meV": null, "hole_polaron_mass_m_e": null, "mean_longitudinal_polar_phonon_meV": 33}, "structure": {"cell": {"a": 14.453, "b": 5.946, "c": 7.532, "beta": 116.21}, "sites": [["Ba", "4i", 0.0142, 0, 0.2659], ["Ba", "4i", 0.3477, 0, 0.8836], ["Cr", "4i", 0.3315, 0, 0.3524], ["O", "4g", 0, 0.2473, 0], ["O", "4i", 0.2156, 0, 0.3413], ["O", "4i", 0.4156, 0, 0.5848], ["O", "8j", 0.1552, 0.2732, 0.7614]], "relaxed_in": "r²SCAN", "starting_structure": "a calculated one from the Open Quantum Materials Database"}, "ground_state": {"method": "r²SCAN", "program": "dft", "energy_above_hull_meV_per_atom": 8, "magnetic_order": "none"}, "notes_on_the_results": {"notes": ["ε∞ is 3.82 and ε₀ is 11.9, and 1/ε∞ − 1/ε₀, as a mean over directions, is 0.175. The longitudinal polar modes that screen most lie between 11 and 117 meV. One mean stands for them only roughly.", "Electrons, at a point near k = (0, 0.59, 0): the conductivity mass is 6.2, and α uses ⟨√m⟩² = 4.8. Summed over the polar modes, α is 8.38, and with a mean phonon of 33 meV the length √(ħ/2mω) is 4.9 Å. The polaron is bound by 344 meV, and its mass is 320. With the band's anisotropy, the coupling adds to the polaron's mass, to first order, as α = 9.45 would in a round band. By direction and band, the masses run from about 2.9 to 12 or more, so one mass stands for them only roughly. The polaron's binding and mass are unsure, since so strongly coupled a carrier may well trap itself and hop, which a large polaron's model doesn't describe. None of these numbers for the electrons counts as a value, since in r²SCAN another valley at the zone-boundary point k = (1, 0, −0.5), or a flat stretch of the band, lies within 0.05 eV of their edge, and the model leaves that out.", "Holes, at the zone-boundary point k = (1, 0, −0.5): the conductivity mass is 3.3, and α uses ⟨√m⟩² = 4.1. Summed over the polar modes, α is 7.55, and with a mean phonon of 34 meV the length √(ħ/2mω) is 5.2 Å. The polaron is bound by 303 meV, and its mass is 150. With the band's anisotropy, the coupling adds to the polaron's mass, to first order, as α = 10.66 would in a round band. By direction and band, the masses run from about 1.4 to 23 or more, so one mass stands for them only roughly. The polaron's binding and mass count as no value, since so strongly coupled a carrier may well trap itself and hop, which a large polaron's model doesn't describe.", "Each band within 0.12 eV of an edge is calculated out to 0.4 Å⁻¹ from it, and interpolated smoothly between the calculated directions. The conductivity mass is from the carriers' mean squared speed in those bands, by Boltzmann's weights. Their kT is set to two fifths of the phonons' energy, so that a parabolic band's current would be carried at that energy.", "For the coupling and the range of masses, a band is taken as a parabola in each direction, which understates α and the polaron's mass where it flattens further out. Where it doesn't reach the phonons' energy, the parabola is fitted where it comes nearest to that, and is rough. In the coupling, a split-off band counts by its Boltzmann factor at 300 K, or is left out if it's over 0.04 eV away and flat in some direction. A polaron's mass is the conductivity mass times the factor that Feynman's whole solution gives for the ellipsoid that best fits its band.", "With so narrow a calculated gap, ε∞ and a light band's mass can be far off, and the polarons' values with them."]}, "run_times": {"this_property": ["r²SCAN DFPT Γ-point phonons, permittivity and Born charges with their ground state (16 atoms, 100 k-points, further k-points of its own for the field's response): 69 s on 16 vCPUs (AMD EPYC).", "r²SCAN single point with band energies, 2 runs (16 atoms, 36 k-points): 9 s (bands at 105 k-points) and 13 s (bands at 197 k-points) on 16 vCPUs (AMD EPYC).", "r²SCAN single point with band energies, 5 runs (16 atoms, 36 k-points): from 12 s (bands at 1 k-point) to 16 s (bands at 27 k-points) on 4 vCPUs, summing to 70 s.", "Together these used 29 vCPU-minutes."]}}